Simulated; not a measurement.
{"formula": "DyCoGa5", "space_group": "P4/mmm", "property": "electric field gradients and quadrupole couplings", "method": {"name": "r²SCAN", "program": "our DFT code", "known_error": "In our tests on 74 crystals, 83 quadrupole couplings of various elements lay typically 10% from the measured ones, and within 25% four times in five, though small ones can be far off."}, "notes": ["The gradients are for atoms at rest. Vzz is the tensor's principal value of largest size. A coupling is the size of eQVzz/h, for the isotope's tabulated quadrupole moment Q (Stone, IAEA, INDC(NDS)-0833, 2021). A site's number counts its element's sites in the structure's order.", "In our tests on five metals of lanthanides with 4f in the core, each relaxed in both codes, our DFT code's and VASP's gradients at atoms other than the lanthanide and Pt differed by up to a quarter, and small ones and their asymmetries by more.", "Any hyperfine field from the 4f moments of Dy is left out.", "The remaining notes are on the crystal's structure and ground state.", "Dy is calculated as trivalent, with its 4f electrons held in the core, so their moment and levels are left out. Its PAW file is pslibrary's, regenerated with an added f projector that was set by agreement with VASP."], "caution": "Some of these results are doubtful; see the notes after them.", "values": {"sites": {"Dy": {"Vzz_1e21_V_per_m2": null}, "Co": {"Vzz_1e21_V_per_m2": null}, "Ga1": {"Vzz_1e21_V_per_m2": 5.63, "asymmetry": 0.0, "Vzz_axis": "along c", "isotope": "69Ga", "quadrupole_coupling_size_MHz": 23.3, "highest_NQR_line_MHz": 11.6}, "Ga2": {"Vzz_1e21_V_per_m2": 13.0, "asymmetry": 0.47, "Vzz_axis": "at right angles to c", "isotope": "69Ga", "quadrupole_coupling_size_MHz": 53.9, "highest_NQR_line_MHz": 27.9}}}, "structure": {"cell": {"a": 4.177, "c": 6.746}, "sites": [["Dy", "1a", 0, 0, 0], ["Co", "1b", 0, 0, 0.5], ["Ga", "1c", 0.5, 0.5, 0], ["Ga", "4i", 0, 0.5, 0.3117]], "relaxed_in": "r²SCAN", "starting_structure": "a calculated one from the Materials Project"}, "ground_state": {"method": "r²SCAN", "program": "our DFT code", "energy_above_hull_meV_per_atom": 0, "magnetic_order_without_4f_moments": "none"}, "notes_on_the_results": {"notes": ["In 10²¹ V/m², Vzz comes out as −1.26 (asymmetry 0.00) at Dy. That isn't given as a value, since the 4f electrons are frozen as a round shell, which leaves out their own gradient.", "In 10²¹ V/m², Vzz comes out as −0.51 (asymmetry 0.00) at Co. That isn't given as a value, since it changes much with the k-points.", "By Löwdin's projections, Ga1's p orbital along the axis of Vzz holds 0.62 electrons, and the two across it 0.72 each on average; Ga2's p orbital along the axis of Vzz holds 0.52 electrons, and the two across it 0.77 each on average. These counts move charge from anions to cations, so they compare only between sites with like neighbours, and to about 0.03 electron. In our tests such counts followed large changes of a gradient, but not always those of about 10%."]}, "run_times": {"this_property": ["Our DFT code, r²SCAN single point with electric field gradients (7 atoms, 3,200 k-points): 19 s on 16 vCPUs (AMD EPYC).", "Our DFT code, r²SCAN single point with electric field gradients (7 atoms, 1,536 k-points): 31 s on 4 vCPUs (AMD EPYC).", "Our DFT code, r²SCAN single point (7 atoms, 720 k-points): 20 s on 4 vCPUs (AMD EPYC).", "Together these used 8.5 vCPU-minutes."]}}